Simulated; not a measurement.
{"subject": "2H-MoTe₂ with S on 1% of the Te sites (2.6×10²⁰ cm⁻³)", "series": ["Dopants on 1% of the Te sites of 2H-MoTe₂ (2.6×10²⁰ cm⁻³)", "S on Te in 2H-MoTe₂"], "host": {"name": "2H-MoTe₂", "space_group": "P6_3/mmc", "conventional_vectors_ang": {"a": [3.542, 0.0, 0.0], "b": [-1.771, 3.068, 0.0], "c": [0.0, 0.0, 14.181]}, "about": "Its lattice was relaxed beforehand in our DFT code, with r²SCAN+rVV10. It's the bulk layered crystal, and not a monolayer. Where the cell has several layers, only one holds a dopant.", "conduction_edge_at": "0.58 of the way from Γ to K", "valence_edge_at": "Γ"}, "cell": {"about": "One neutral dopant in a periodic cell with the undoped lattice, so the dopants form an ordered array, all of them substitutional, with no pairs, clusters or compensating defects. It doesn't show whether so much can be dissolved, or how much of it would be active in a real sample. In particular, one neutral dopant can't form a negative DX centre by taking another's electron.", "formula": "Mo50Te99S", "nearest_dopants_apart_ang": 14.2, "vectors_ang": [[0.0, 0.0, -14.181], [8.856, -15.338, 0.0], [-8.856, -15.338, 0.0]]}, "structure": {"method": "r²SCAN+rVV10 in VASP 6.6.1 (our patched build), on a k-mesh of 3×3×3, through Γ, with our own optimiser. PBEsol first relaxed 6 starts with no symmetry in a cell of 72 atoms: the dopant on its site, with its neighbours moved out or in, with a bond broken in either of two ways, and shaken. r²SCAN+rVV10 then relaxed the lowest few there, each with the symmetry that it nearly had, and the best once more with no symmetry and a bond stretched. The lowest, and up to three others that might be lower at this concentration, were then relaxed in this cell. A form with less symmetry is taken only if it's lower by about 0.03 eV. In r²SCAN+rVV10, a dopant whose valence differs from the replaced atom's began with a moment, and unless one is given lost it, or was lower without it. A hybrid's own relaxation, which wasn't run, might trap a carrier that this leaves free.", "site": "Te site, beside 3 Mo", "point_group": "3m", "keeps_the_site's_symmetry": true, "dopant's_move_ang": 0.4, "bonds_ang": ["Mo 2.418", "Mo 2.418", "Mo 2.418"], "the_replaced_atom's_bonds_ang": ["Mo 2.722", "Mo 2.722", "Mo 2.722"], "atoms_near_the_dopant_ang": ["S 0.000 0.000 0.000", "Mo 0.000 1.950 1.430", "Mo -1.688 -0.975 1.430", "Mo 1.688 -0.975 1.430", "Te 0.000 0.000 3.334", "Te -1.747 -3.017 -0.383", "Te 1.739 3.021 -0.383", "Te 1.747 -3.017 -0.383", "Te 3.486 -0.005 -0.383", "Te -1.739 3.021 -0.383", "Te -3.486 -0.005 -0.383"]}, "lattice_strain": {"method": "r²SCAN+rVV10 in VASP 6.6.1 (our patched build): the doped cell's stress, less the undoped cell's and corrected for the plane waves' cutoff and the forces left on its atoms, over the host's stiffness. This is the strain that would free the cell, to first order, averaged over the dopant's orientations. It includes the free carriers' own effect. The bands below are at the undoped lattice, and the gap's further change is the undoped host's under this strain, in r²SCAN+rVV10.", "known_error": "Against measured lattices, for 17 dopants in Si, Ge, diamond, GaAs, GaSb and two oxides, the median error in the strain over the dopants' density was 0.25 Å³, or 9%, with every sign right, which passed our check. In those oxides, Nb's in SrTiO₃ was 1% too large, and Sn's in In₂O₃ 37% too small. It has no layered host.", "mean_linear_strain_percent": -0.077, "by_axis_percent": {"across c": -0.119, "along c": 0.008}, "linear_strain_over_the_dopants'_density_ang3": -2.96, "gap's_further_change_eV": 0.004}, "bands": {"method": "Each method is a self-consistent run in VASP 6.6.1 (our patched build) on the structure above, with a Gaussian smearing of 0.08 eV and no spin–orbit coupling. Our own script unfolds its orbitals by projecting them on the host's Bloch states. A doped cell's band edge is where most of the weight of the host's edge state has gone, so the dopant's own states may lie in the gap beyond it. Where the dopant splits degenerate states, an edge or valley is the mean of those that fold onto one k-point of the cell. Changes are from the same cell with no dopant, and an edge's own shift is against the mean potential at the cores of the host's atoms beyond the dopant's neighbours. A share on an atom is that of the weight within all the atoms' spheres. Carriers count as free where over half of their orbital (or 35%, if that gives a whole number of them) lies on the host's few states nearest the edge, or nearly all on its nearest dozen, and the edge itself holds some. Two filled orbitals that share one such state evenly count as one. The plane waves reach 330 eV, with the PAW files Mo_sv, S_GW and Te_GW. The array folds host states near the conduction edge onto each other, and the dopant's self-consistent potential mixes them. The scattering potential is the root-mean-square matrix element between those that first become nearly level, about 0.00 eV from the edge and 0.71 Å⁻¹ apart, times the cell's volume. Where a second band is nearly level at the same wavevector, the mean includes the element with it too, which may be zero by symmetry. In the Born approximation the rate of scattering between them goes as its square. It isn't a mobility, and says nothing of scattering between other states. It's left out where the dopant mixes them strongly with further levels.", "known_error": "For 11 isovalent dopants in tetrahedral hosts and In₂O₃, HSE06's change of gap, with the lattice free, always had the measured sign, and a median error of 0.02 eV, or 18% (15 to 34% in the meta-GGAs). It missed our check on the differences between one host's dopants. In our tests on F in ZnO and Al in Si, a cutoff of 620 eV with finer grids moved the meta-GGAs' change of gap, Fermi level and mass by at most 1%. For Al in 54 atoms of Si, a finer k-mesh moved HSE06's by 3%, 1% and under 1%. The array's shape matters. For 147 dopants in two shapes of cell, scaled to one concentration, r²SCAN's change of gap differed by a median of 0.012 eV (28% of it), and for one in ten by over 0.04 eV, or more than its own size.", "r²SCAN, a meta-GGA": {"k_mesh": "3×3×3, through Γ", "spin": "It was run without spin.", "outcome": "It gives no free carriers.", "undoped_gap_eV": 0.879, "gap_change_eV": -0.002, "conduction_edge": {"shift_eV": 0.007, "weight_kept_percent": 99, "on_the_dopant_percent": 0.2}, "valence_edge": {"shift_eV": 0.009, "weight_kept_percent": 99, "on_the_dopant_percent": 0.5}, "gap_between_the_cell's_filled_and_empty_bands_at_the_k_points_run_eV": 0.866, "next_valleys": [{"band": "conduction", "at": "K", "from_the_edge_when_undoped_eV": 0.138, "change_eV": -0.018}, {"band": "valence", "at": "K", "from_the_edge_when_undoped_eV": 0.071, "change_eV": 0.014}], "conduction_band_at_the_level_that_one_electron_for_each_dopant_would_reach": {"slope_over_the_undoped_band's": 0.98, "at_each_pair_of_k_points": [0.98, 0.98], "with_only_the_seven_nearest_put_down_to_the_array": 0.98, "with_the_array's_own_slowing": 0.98, "weight_kept_percent": 99, "on_the_dopant_percent": 0.1, "on_the_replaced_atom_when_undoped_percent": 0.2}, "scattering_potential_for_electrons_eV_ang3": 18.0}, "TASK, a meta-GGA made for band gaps": {"k_mesh": "3×3×3, through Γ", "spin": "It was run without spin.", "outcome": "It gives no free carriers.", "undoped_gap_eV": 1.086, "gap_change_eV": -0.003, "conduction_edge": {"shift_eV": 0.007, "weight_kept_percent": 99, "on_the_dopant_percent": 0.2}, "valence_edge": {"shift_eV": 0.01, "weight_kept_percent": 99, "on_the_dopant_percent": 0.5}, "gap_between_the_cell's_filled_and_empty_bands_at_the_k_points_run_eV": 1.072, "next_valleys": [{"band": "conduction", "at": "K", "from_the_edge_when_undoped_eV": 0.026, "change_eV": -0.018}, {"band": "valence", "at": "K", "from_the_edge_when_undoped_eV": 0.038, "change_eV": 0.015}], "conduction_band_at_the_level_that_one_electron_for_each_dopant_would_reach": {"slope_over_the_undoped_band's": 1.02, "at_each_pair_of_k_points": [1.03, 1.01], "with_only_the_seven_nearest_put_down_to_the_array": 1.01, "with_the_array's_own_slowing": 0.97, "weight_kept_percent": 92, "on_the_dopant_percent": 0.1, "on_the_replaced_atom_when_undoped_percent": 0.2}, "scattering_potential_for_electrons_eV_ang3": 18.0}, "LAK, a meta-GGA made for gaps and bonding": {"k_mesh": "3×3×3, through Γ", "spin": "It was run without spin.", "outcome": "It gives no free carriers.", "undoped_gap_eV": 0.942, "gap_change_eV": -0.003, "conduction_edge": {"shift_eV": 0.006, "weight_kept_percent": 99, "on_the_dopant_percent": 0.2}, "valence_edge": {"shift_eV": 0.01, "weight_kept_percent": 99, "on_the_dopant_percent": 0.5}, "gap_between_the_cell's_filled_and_empty_bands_at_the_k_points_run_eV": 0.927, "next_valleys": [{"band": "conduction", "at": "K", "from_the_edge_when_undoped_eV": 0.171, "change_eV": -0.018}, {"band": "valence", "at": "K", "from_the_edge_when_undoped_eV": 0.025, "change_eV": 0.015}], "conduction_band_at_the_level_that_one_electron_for_each_dopant_would_reach": {"slope_over_the_undoped_band's": 0.99, "at_each_pair_of_k_points": [0.99, 0.99], "with_only_the_seven_nearest_put_down_to_the_array": 0.99, "with_the_array's_own_slowing": 0.99, "weight_kept_percent": 99, "on_the_dopant_percent": 0.1, "on_the_replaced_atom_when_undoped_percent": 0.2}, "scattering_potential_for_electrons_eV_ang3": 18.0}, "no_result": {"HSE06": "It wasn't run in this cell."}, "agreement": "The methods agree on the number of free carriers. At the undoped lattice the gap changes by no more than 0.01 eV in r²SCAN, TASK and LAK."}, "run_times": ["PBEsol relaxation of a doped cell in VASP, 6 runs (72 atoms): 1,186 to 2,375 s each on 8 vCPUs (AMD EPYC, Intel Xeon).", "r²SCAN+rVV10 relaxation of a doped cell in VASP, 3 runs (72 to 150 atoms): 1,560 to 4,006 s each on 32 vCPUs (AMD EPYC, Intel Xeon).", "r²SCAN bands of the doped cell in VASP (150 atoms): 4,200 s on 32 vCPUs (Intel Xeon).", "r²SCAN bands of the undoped cell in VASP (150 atoms): 2,383 s on 32 vCPUs (AMD EPYC).", "TASK bands of the doped cell in VASP (150 atoms): 4,880 s on 32 vCPUs (AMD EPYC).", "TASK bands of the undoped cell in VASP (150 atoms): 3,331 s on 32 vCPUs (Intel Xeon).", "LAK bands of the doped cell in VASP (150 atoms): 5,122 s on 32 vCPUs (Intel Xeon).", "LAK bands of the undoped cell in VASP (150 atoms): 3,112 s on 32 vCPUs (Intel Xeon).", "r²SCAN+rVV10 stress of the doped cell in VASP (150 atoms): 6,843 s on 32 vCPUs (AMD EPYC).", "r²SCAN+rVV10 stress of the undoped cell in VASP (150 atoms): 5,541 s on 32 vCPUs (AMD EPYC)."]}